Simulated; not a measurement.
{"formula": "Ag2BeSnSe4", "space_group": "I-42m", "property": "point defect", "of": {"defect": "Al on Be's site"}, "method": {"name": "HSE06 supercell at one k-point, with the atoms held where r²SCAN+rVV10 left them after a search in PBEsol, and corrected for its size", "program": "VASP 6.6.1, with our DFT code for the band gap and the permittivities, and pydefect 0.10.1 for the correction"}, "notes": ["Only the nearest neighbours are listed, so longer bonds may be left out.", "The remaining notes are on the crystal's structure and ground state.", "The ground state's two gaps alone don't show whether spin–orbit coupling has inverted the bands.", "r²SCAN+rVV10 puts Cu's and Ag's filled d levels too high, so such a compound's gap is typically 0.6 to 1.1 eV too narrow, and can close."], "caution": "Some of these results are doubtful; see the notes after them.", "values": {"host_band_gap_eV": 0.72, "stable_charges": [1, 0], "further_charges_may_be_stable": true, "transition_levels": [{"charges": "+1/0", "above_valence_band_eV": null, "below_conduction_band_eV": null}]}, "structure": {"cell": {"a": 5.52, "c": 12.643}, "sites": [["Ag", "4d", 0, 0.5, 0.25], ["Be", "2a", 0, 0, 0], ["Sn", "2b", 0, 0, 0.5], ["Se", "8i", 0.2254, 0.2254, 0.1116]], "relaxed_in": "r²SCAN+rVV10", "starting_structure": "a calculated one, made by putting other elements into a structure from the Materials Project or the Crystallography Open Database and relaxing it with the learned potential PET-OMat"}, "ground_state": {"method": "r²SCAN+rVV10", "program": "our DFT code", "energy_above_hull_meV_per_atom": 54, "magnetic_order": "none"}, "notes_on_the_results": {"notes": ["Charges from +1 to −1 were calculated, in a supercell of 48 atoms whose images lie 10.8 Å apart. There, at one mean-value k-point, away from Γ, VASP relaxed ten defect structures with PBEsol, and then, with r²SCAN+rVV10, the best at each charge that the defect held. A relaxation stops, often at its first step in the second functional, once it is predicted to gain under 4 meV more in the first or 8 meV in the second, and that gain is counted. One that runs out of steps may have up to 50 meV left. The size correction (after Kumagai and Oba) uses a static permittivity of 9.5 to 12.0 by axis, from our DFT code's perturbation theory with r²SCAN. That functional gives this crystal a direct gap of only 0.19 eV, so the permittivity is a rough one, from a coarse k-mesh that avoids the points of high symmetry.", "VASP then ran HSE06 on two of the defect's structures and on the perfect cell, with the atoms held. Those are the states that were stable in r²SCAN or might become so, and the hybrid hasn't tested any other charge. The valence-band top is the perfect cell's highest level, moved by r²SCAN's step from its k-point to the true top, and the gap of 0.7 eV is HSE06's by our DFT code. These values leave out spin–orbit coupling, which narrows the ground state's gap by 0.06 eV.", "As the Fermi level rises through the gap, the defect's charge goes from +1 to 0. (+1/0) isn't settled: at a charge of 0, not every starting structure settled in the search for a distortion that traps its electron. It isn't known whether the defect can turn negative.", "Counting from the valence-band top, the study from r²SCAN+rVV10's energies, in the same gap, has (+1/0) not settled.", "At a charge of +1, it has 4 Se at 2.39 Å, where Be had 4 Se at 2.26 Å.", "In HSE06 some of the charge is in a band at a charge of 0, so that state is left out.", "These further numbers aren't settled. A state at a charge of 0 isn't counted, since some of the charge is in a band. If it is counted, then by HSE06's own states, at +1 and 0, (+1/0) lies 0.22 eV inside the conduction band. The energy of so spread an electron depends on the cell. At its one k-point, the perfect crystal's lowest empty level lies 0.51 eV above the conduction-band bottom, and the electron gains up to 0.11 eV by exchange with itself."], "on_the_method": {"known_error": "Twenty donors' levels were 0.13 eV from measured ones on average, but the eight deeper than 0.1 eV were 0.3 off and the worst 1.2."}}, "run_times": {"this_property": ["Our DFT code, r²SCAN single point, 2 runs (8 atoms): 7 s (75 k-points) and 14 s (200 k-points) on 4 vCPUs (AMD EPYC).", "Our DFT code, r²SCAN single point with band energies, 3 runs (8 atoms, 147 k-points): from 9 s (bands at 3 k-points) to 18 s (bands at 70 k-points) on 4 vCPUs (AMD EPYC), summing to 37 s.", "Our DFT code, HSE06 single point with band energies, 2 runs (8 atoms, 75 k-points): 51 s (bands at 1 k-point) and 80 s (bands at 3 k-points) on 16 vCPUs (AMD EPYC).", "Our DFT code, HSE06 single point (8 atoms, 75 k-points): 19 s on 16 vCPUs (AMD EPYC).", "Our DFT code, r²SCAN single point with band energies (8 atoms, 147 k-points, bands at 4 k-points): 10 s on 4 vCPUs (Intel Xeon 6975P-C).", "Our DFT code, r²SCAN DFPT permittivity and Born charges with their ground state (8 atoms, 75 k-points): 32 min on 4 vCPUs (Intel Xeon Platinum 8124M).", "Our DFT code, r²SCAN DFPT Γ-point phonons with their ground state (8 atoms, 75 k-points): 54 min on 4 vCPUs (Intel Xeon 6975P-C).", "pydefect, finite-size charge corrections, 11 runs: 2 s each on 4 vCPUs (AMD EPYC), summing to 22 s.", "Its runs, timed or not, include those on the perfect crystal, and the semilocal search for the defect's structures."]}}